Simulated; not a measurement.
{"property": "migration barrier of a dopant or an impurity", "host": "HfZrO4", "host_structure": "ordered ferroelectric", "guest": "Zn", "defect": "interstitial Zn", "charge": 0, "unpaired_electrons": 0, "choice_of_charge": "A rough first look in r²SCAN tried the charges +2 and 0. This one was taken as the lowest of those over part of the gap. It needn't be the stable one at a given Fermi level.", "definition": "The highest point of the lowest path that was found on which the guest can travel without end in at least one direction, counted from the defect's lowest form (a form is a relaxed local minimum), at a fixed charge and spin. As for diffusion in equilibrium, the path needn't pass through that form, though a guest that starts there has to get out of it first. The guest may take a host atom's site while that atom stays beside it (within 3.3 Å for the lowest form, unless the path has a lower one, and about 4.7 Å on the way, or 0.3 Å more in the larger cell). It leaves out the energy to form the defect, and any trapping at others.", "method": "Plane-wave PAW DFT in our DFT code, on the host's r²SCAN lattice, with the supercell fixed and all atoms free. Forms were relaxed from many starts and joined by climbing-image elastic bands, in r²SCAN at 420 eV, in 96 sites with one mean-value k-point. The search then went on from its low forms and hops in 240 sites with the Γ point. In all it took 206 relaxations and 166 bands in r²SCAN. r²SCAN's barrier is from single points on the deciding structures, at 520 eV with one mean-value k-point. HSE06's adds to each of those the change from r²SCAN to HSE06 in the 96-site cell, where both relaxed the forms and the bands. HSE06 had no search of its own. The barrier has no spin polarisation. Single points at 420 eV, with the searches' k-points, then tested the lowest form and the highest saddle against r²SCAN's triplet and, if that lay under 2.5 eV above, against a start with opposite spins. Warnings about magnetism can come from those. There is no zero-point, thermal, spin–orbit or added dispersion term.", "known_errors": "Against measured barriers of interstitials, r²SCAN missed 13 in covalent semiconductors, mostly silicon, by 0.11 eV on average (at worst 0.75 too low); 5 of H, Li and He in TiO₂, SnO₂ and In₂O₃ by 0.42 eV on average (at worst 1.15 too low); and 10 loosely measured ones, most in nitrides, by 0.43 eV on average (at worst 1.15 too low). HSE06 did about as well. None was of a halogen or in HfO₂, ZrO₂ or Al₂O₃, and a measured barrier can include trapping or be along a harder direction. The search can miss a lower form or path. A second one, with other random starts and twice the effort, moved 3 of 97 barriers by over 0.1 eV. VASP, on the same structures, came within 0.02 eV of 18 r²SCAN barriers of closed-shell defects in hosts with a gap, on average, and 0.11 at worst.", "migration_barrier_eV": {"r2SCAN": 1.67, "HSE06": 1.73}, "r2SCAN_barrier_is_for_travel": "along [1 0 0]", "directions": {"about": "These are r²SCAN's as relaxed, and those by extent count from form A. Directions and planes are in the conventional cell, and stand for their equivalents, which together may span more dimensions than one path does. All but the lowest had a lighter search, and so are upper bounds.", "r2SCAN_barriers_by_extent_of_travel_eV": {"along [1 0 0]": 1.66, "within the (0 1 0) plane": 1.84, "in all three dimensions": 2.11}}, "path": {"about": "Structures and energies here are r²SCAN's as relaxed, before the final single points, and energies count from form A. A letter stands for all of a form's copies by symmetry, and a hop may be taken either way. Up to five of the lowest forms are listed, with those on the path. Other atoms than those named may lie well off their sites.", "forms": {"A": {"r2SCAN_energy_eV": 0.0, "is": "Zn between the sites. Nearest to the guest are 3 O at 1.98 to 2.08 Å and 2 O at 2.30 to 2.47 Å."}, "B": {"r2SCAN_energy_eV": 0.1, "is": "Zn between the sites. Nearest to the guest are 5 O at 1.98 to 2.47 Å."}, "C": {"r2SCAN_energy_eV": 0.54, "is": "Zn between the sites. Nearest to the guest are 5 O at 1.95 to 2.39 Å."}, "D": {"r2SCAN_energy_eV": 0.98, "is": "Zn between the sites. Nearest to the guest are 4 O at 1.89 to 1.99 Å and 1 O at 2.25 Å."}, "E": {"r2SCAN_energy_eV": 1.04, "is": "Zn between the sites. Nearest to the guest are 4 O at 1.89 to 1.98 Å and 1 O at 2.25 Å."}}, "hops": [{"hop": 1, "between": ["D", "A"], "largest_moves": "Zn by 3.0 Å", "r2SCAN_energies_along_it_eV": [0.98, 1.18, 1.66, 1.49, 1.45, 1.11, 0.88, 0.57, 0.45, 0.22, 0.0], "is_the_highest": true}, {"hop": 2, "between": ["B", "D"], "largest_moves": "O by 0.6 Å, Zn by 0.6 Å, O by 0.6 Å and Zr by 0.5 Å", "r2SCAN_energies_along_it_eV": [0.1, 0.27, 1.45, 1.07, 0.98]}, {"hop": 3, "between": ["E", "B"], "largest_moves": "Zn by 3.0 Å", "r2SCAN_energies_along_it_eV": [1.04, 1.24, 1.61, 1.43, 1.31, 1.12, 0.81, 0.56, 0.53, 0.35, 0.1]}, {"hop": 4, "between": ["A", "E"], "largest_moves": "O by 0.6 Å, Zn by 0.6 Å, O by 0.5 Å and Hf by 0.5 Å", "r2SCAN_energies_along_it_eV": [0.0, 0.28, 1.43, 1.11, 1.04]}], "a_sequence_of_hops_that_repeats": [1, 2, 3, 4], "at_the_highest_saddle": "Nearest to the guest are 3 O at 1.90 to 2.02 Å and 1 O at 2.25 Å."}, "r2SCAN_as_relaxed_by_sites_in_the_supercell_eV": {"96": 1.64, "240": 1.66, "96, for the larger cell's form and saddle": 1.64}, "structures": {"about": "The cells are the host's r²SCAN ones. The atoms are those within 4.5 Å of the guest, in Å from it, as r²SCAN relaxed them. The saddle needn't lie beside the lowest form.", "space_group": "Pc (7)", "conventional_cell_ang": [[5.079, 0.0, 0.0], [0.0, 5.051, 0.0], [-0.016, 0.0, 5.266]], "supercell_ang": [[10.173, -10.103, -5.266], [-10.173, -10.103, 5.266], [-5.046, -10.103, -10.531]], "lowest_form": ["Zn 0.00 0.00 0.00", "O -1.21 1.06 -1.15", "O -1.28 -1.27 0.94", "O -0.57 1.28 1.54", "O 1.28 -1.43 1.27", "O 1.94 1.49 0.38", "Hf 0.03 2.58 -0.14", "Zr 2.53 -0.37 -0.48", "O -1.28 -1.64 -1.66", "Hf 0.10 -0.38 -2.70", "Hf 0.05 -2.72 -0.11", "Hf 0.03 -0.39 2.70", "Zr -2.74 -0.34 -0.49", "O 1.35 -1.96 -1.61", "O 1.91 0.60 -2.30", "O 1.83 0.64 3.07", "O -3.36 1.32 0.49", "O -0.61 1.31 -3.63", "O 1.31 3.37 -1.52", "O -1.28 3.73 0.96", "O -1.22 3.50 -1.71", "Zr 2.53 2.34 2.17", "Zr -2.56 2.34 2.20", "O -0.72 -3.70 1.63", "O -3.43 0.63 -2.24", "O 3.81 -1.34 0.96", "O 1.25 3.80 1.12", "O 1.83 -3.73 0.42", "O -1.27 -1.75 3.62", "O -3.85 -1.35 1.14", "Zr -2.54 -2.72 2.19", "Zr 2.58 -2.75 2.24", "O -0.73 0.68 4.28", "O 1.27 -1.71 3.86", "Zr -2.42 2.25 -2.96", "O -3.24 0.63 3.05"], "highest_saddle": ["Zn 0.00 0.00 0.00", "O -0.27 0.84 1.68", "O -1.06 -1.65 0.33", "O 1.65 -1.13 -0.27", "O 0.51 1.89 -1.10", "Zr 0.68 0.03 -2.29", "Hf -2.27 -0.24 1.35", "Zr 0.53 2.65 0.92", "Zr 0.53 -2.72 1.04", "O 2.46 1.60 0.51", "O -2.77 1.49 0.34", "O -0.91 -1.42 2.72", "Hf 2.99 -0.19 1.28", "O 1.68 -1.54 2.35", "O -0.80 -1.52 -2.80", "Hf -2.04 -2.54 -1.35", "O 2.67 0.73 -2.25", "O -3.39 -1.17 -0.31", "Hf -2.14 2.52 -1.44", "O -0.22 -3.56 -0.88", "Zr 0.44 -0.18 3.64", "O -0.50 1.00 -3.58", "O -2.89 0.85 -2.29", "O 2.26 0.82 3.03", "O 1.81 -1.63 -3.02", "O -0.87 3.83 -0.14", "Hf 2.90 2.52 -1.33", "Hf 2.95 -2.51 -1.39", "O -2.88 0.83 3.02", "O 2.30 -3.58 0.33", "O 4.20 -1.17 -0.14", "O -0.84 3.50 2.51", "O 1.73 4.04 -0.24", "O -3.44 -1.62 2.35"]}, "warnings_in_any_run_including_those_set_aside": {"cutoff_below_recommended": "The cutoff of 420 eV is below the recommended 500 eV.", "changed_orbitals": "An atom's p, d or f electrons moved to other orbitals or atoms between two SCF runs.", "neb_electronic_states": "The barrier may be based on energies from two different electronic states.", "neb_end_point": "The first end point is at least 0.931 eV higher than another geometry on the same side of the energy maximum, so the barrier from this end point is underestimated.", "barrier_in_doubt": "The path is highest at an end point, so it has no barrier, to the accuracy of force_tolerance.", "lost_moment": "An atom or the cell lost its initial magnetic moment."}, "run_times": ["a first look at one charge, with several r²SCAN relaxations side by side, in our DFT code (97 atoms): 361 s on 16 vCPUs (AMD EPYC).", "a stretch of the search, which is many r²SCAN relaxations and elastic bands, in our DFT code, 9 runs (97 to 241 atoms): 1,229 to 7,226 s each on 16 vCPUs (AMD EPYC).", "r²SCAN single point, in our DFT code, 2 runs (97 atoms): 25 to 30 s each on 16 vCPUs (AMD EPYC).", "r²SCAN single point, at the higher cutoff and on the finer mesh, in our DFT code, 5 runs (241 atoms): 73 to 101 s each on 16 vCPUs (AMD EPYC).", "relaxations in r²SCAN and then in HSE06, in our DFT code, 2 runs (97 atoms): 123 to 140 s each on 16 vCPUs (AMD EPYC).", "elastic bands in r²SCAN and then in HSE06, with their ends' relaxations, in our DFT code, 3 runs (97 atoms): 765 to 1,559 s each on 16 vCPUs (AMD EPYC).", "HSE06 single point, in our DFT code (97 atoms): 84 s on 16 vCPUs (AMD EPYC).", "r²SCAN single points that test a closed shell against spin-polarised states, in our DFT code (241 atoms): 394 s on 16 vCPUs (AMD EPYC).", "r²SCAN and HSE06 single points that test a closed shell against spin-polarised states, in our DFT code, 2 runs (97 atoms): 597 to 618 s each on 16 vCPUs (AMD EPYC)."]}